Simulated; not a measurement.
{"material": "amorphous SiO₂/largely crystalline HfO₂ with an oxide layer of 75% Na and 25% Tb", "family": "dipole layers between amorphous silica and largely crystalline hafnia", "design": {"dopant": "Na", "codopant": "Tb", "share": 25}, "added_cations_1e14_per_cm2": {"Na": 5.44, "Tb": 1.81}, "method": "Learned potentials made this structure. NEP89 quenched the two films, and PET-MAD relaxed them, and then, with every mass set to 25 u, melted the middle of the stack at 5000 K, held it at 3200 K for 4.5 ps, cooled it to 1400 K in 9 ps and then to 100 K, and relaxed it. r²SCAN in our DFT code at 500 eV (PAW, Γ point, dipole correction) then relaxed it for up to 12 steps, towards 0.12 eV/Å. Atoms tagged 0 stayed where the potentials put them, and those tagged 2 moved as one body. The undoped stacks' and crystalline oxides' values were calculated beforehand in our DFT code, with the same PAW files. A threshold shift is the vacuum step of a blank, which is the same stack with a layer of HfO₂, less this stack's. The learned potential is poor for open 4f shells, so it melted Y in place of Tb, and only the DFT relaxation tells the two apart. There Tb is trivalent, with its 4f electrons held in the core, so their levels are left out of the gap.", "check_against_measurements": "This method missed its check: for six elements, differences between mean shifts were 0.32 V off, where 0.25 was allowed and predicting no change gives 0.44. That supports a large change's direction, and not its size. The other quantities are unchecked. No measured shift was compared for Na. No measured shift was compared for Tb.", "limits": "There is no silicon channel, gate metal or fixed charge, and the layer was put at the interface by hand. The potentials have no explicit long-range electrostatics. PET-MAD's energies favour large dipoles more than r²SCAN's do, so it probably exaggerates differences between layers. The slab's free faces can set its gap. The melt's height is fixed by an assumed volume for each oxide, which the added thickness mostly repeats.", "note": "This is one small glass. Its step scatters from glass to glass by 0.6 to 1.2 V, depending on the layer, so only the mean of many is a prediction. A state's shares are as our DFT code divides it among the atoms, and another division would give other shares.", "caution": "Some of these results are doubtful; see the notes after them.", "zero_of_the_shifts": "The blank only adds HfO₂ to HfO₂, which should shift nothing, yet its vacuum step lies 0.26 ± 0.05 V from that of the stack with no layer, for an unknown cause. So the zero of these shifts is unsure by about that much, and those from the blank were mostly more negative than the measured ones.", "threshold_shift_of_all_cells_V": {"mean": -1.317, "standard_error": 0.083, "cells": 126, "mean_from_the_stack_with_no_layer": -1.059}, "r2SCAN": {"vacuum_step_hafnia_less_silica_eV": -0.889, "slab_gap_eV": 4.219, "highest_filled_state_shares": {"O": 0.94, "Si": 0.0, "Hf": 0.05, "Tb": 0.0, "Na": 0.0}, "lowest_empty_state_shares": {"O": 0.56, "Si": 0.05, "Hf": 0.23, "Tb": 0.05, "Na": 0.11}, "threshold_shift_V": -0.281, "largest_force_left_eV_per_angstrom": 0.266, "dopants": {"Na": {"effective_coordination_number": 3.78, "oxygen_bond_angstrom": 2.311, "share_of_its_oxygens_on_Si": 0.7, "share_of_its_oxygens_on_Hf": 0.6}, "Tb": {"effective_coordination_number": 4.64, "oxygen_bond_angstrom": 2.231, "share_of_its_oxygens_on_Si": 0.67, "share_of_its_oxygens_on_Hf": 0.33}}, "Si_O_Si_bridges": 39, "oxygens_on_one_Si": 18, "O_O_bonds": 0}, "structure_from_the_learned_potentials": {"cell_angstrom": [10.5, 10.5, 28.0], "elements": "O O O O O Si Si O O O O O O O Si O O Si O O O Si Si Si Si O O Si O O O Si O Si O O O O O O O Si O O O Si O Si O O Si Si O O Si O Si O O Si Si O O O Si O Si O O Si O Si Hf Hf Hf Hf Hf O O O O Hf O O Hf O Hf Hf Hf O O O O Hf O Hf O O O O O O O O O O O O O O O Hf Hf O Hf O Hf O O O Hf O Hf O O O O Hf O Hf O Hf Hf Hf O O O O O O O O O Hf Tb Na O Na Na Na Na O O Na O Tb O O", "tags": "11101111001111100001111010001011000001101101100001000001001011000110000121212121212221212211122211122221221121121221221211112211111121221221221111111111111111", "positions_angstrom": [[1.842, 9.703, 14.462], [2.4, 7.976, 10.456], [2.326, 4.525, 9.731], [6.349, 4.383, 5.521], [6.965, 8.952, 9.073], [5.777, 8.298, 15.732], [0.044, 4.916, 15.925], [5.038, 7.855, 14.357], [3.03, 7.819, 5.874], [0.044, 4.913, 8.252], [10.401, 0.413, 9.691], [5.338, 4.594, 13.813], [7.868, 10.009, 11.386], [5.297, 5.731, 11.358], [0.65, 9.844, 13.361], [4.617, 9.996, 6.042], [5.6, 1.878, 5.528], [1.66, 4.864, 8.308], [2.139, 3.711, 7.276], [6.176, 6.834, 18.804], [7.373, 7.473, 11.25], [4.435, 4.948, 12.507], [2.499, 8.943, 9.229], [7.954, 4.515, 5.786], [6.693, 6.106, 10.629], [3.749, 8.804, 8.223], [10.024, 2.492, 7.207], [2.183, 3.877, 5.655], [6.53, 2.521, 9.827], [4.959, 3.397, 7.601], [1.185, 10.45, 11.962], [9.164, 4.165, 11.155], [3.728, 3.622, 5.225], [8.817, 10.15, 5.922], [9.662, 0.844, 5.19], [1.021, 2.878, 5.06], [1.15, 9.013, 8.22], [3.588, 3.7, 11.858], [6.446, 6.416, 9.056], [2.187, 6.271, 7.713], [9.279, 4.869, 17.077], [2.902, 3.2, 10.469], [5.723, 0.973, 8.0], [9.413, 8.529, 9.75], [2.535, 0.02, 9.733], [6.803, 7.678, 8.073], [1.872, 5.429, 5.246], [10.202, 9.527, 8.704], [5.679, 7.827, 6.904], [1.608, 2.253, 10.79], [5.149, 3.364, 5.973], [10.038, 2.383, 5.58], [9.385, 9.998, 7.423], [8.171, 4.303, 7.401], [5.798, 0.552, 6.418], [3.943, 2.332, 9.636], [9.48, 3.697, 8.149], [8.848, 3.365, 5.04], [8.771, 2.906, 12.111], [4.233, 8.568, 6.709], [7.897, 8.763, 10.41], [7.756, 4.962, 10.928], [7.244, 10.468, 6.039], [8.555, 5.945, 5.269], [9.135, 7.288, 5.988], [10.379, 5.066, 11.495], [5.33, 2.341, 8.797], [8.223, 7.359, 7.347], [0.26, 7.228, 6.166], [1.817, 6.752, 6.202], [8.934, 8.699, 5.187], [1.33, 0.673, 10.548], [0.938, 1.329, 22.524], [4.951, 5.05, 18.768], [3.532, 3.079, 21.439], [10.479, 8.482, 18.721], [8.78, 6.579, 21.416], [1.284, 3.153, 19.132], [2.416, 4.828, 21.144], [6.741, 4.519, 17.942], [7.661, 4.83, 21.131], [0.08, 1.356, 18.797], [4.903, 3.083, 22.913], [7.345, 10.073, 22.949], [6.197, 1.327, 22.535], [8.628, 8.244, 17.551], [3.533, 6.581, 21.436], [7.936, 2.986, 17.46], [8.778, 10.079, 21.415], [2.089, 3.076, 22.96], [9.12, 3.064, 19.165], [1.231, 4.711, 17.038], [4.617, 8.552, 16.857], [6.198, 4.829, 22.533], [10.147, 3.078, 22.891], [0.942, 4.826, 22.526], [6.634, 1.55, 17.85], [0.694, 8.679, 16.844], [3.35, 5.9, 13.233], [4.942, 1.335, 20.954], [4.943, 8.329, 20.952], [7.346, 6.579, 22.947], [2.088, 6.579, 22.953], [1.044, 10.169, 18.946], [7.662, 8.328, 21.128], [10.19, 1.332, 20.934], [9.001, 10.124, 19.297], [4.044, 3.162, 19.215], [10.19, 8.333, 20.936], [8.181, 2.842, 15.549], [1.116, 1.828, 16.944], [6.199, 8.326, 22.531], [7.755, 6.412, 17.678], [7.346, 3.08, 22.949], [0.941, 8.33, 22.524], [3.715, 6.574, 19.291], [3.531, 10.082, 21.436], [4.902, 10.082, 22.908], [4.068, 4.71, 16.934], [2.087, 10.08, 22.957], [2.579, 3.137, 17.561], [8.918, 6.283, 19.305], [4.904, 1.133, 18.796], [3.706, 10.05, 19.311], [10.148, 6.58, 22.89], [4.902, 6.58, 22.912], [9.156, 1.1, 17.244], [4.724, 8.33, 18.849], [0.24, 3.789, 14.81], [4.393, 5.976, 15.146], [2.683, 6.762, 15.578], [0.093, 4.969, 18.899], [8.779, 3.08, 21.416], [1.135, 7.834, 15.19], [2.414, 1.331, 21.141], [10.19, 4.827, 20.938], [3.762, 1.529, 17.259], [2.417, 8.333, 21.143], [4.94, 4.834, 20.953], [0.918, 6.72, 18.946], [10.146, 10.085, 22.89], [7.661, 1.328, 21.138], [0.169, 8.283, 13.286], [7.746, 10.116, 17.655], [8.184, 1.493, 10.624], [2.418, 10.252, 16.865], [6.169, 9.816, 18.807], [7.486, 3.914, 13.78], [8.224, 9.13, 13.67], [1.36, 4.603, 13.029], [0.442, 7.184, 11.218], [10.3, 6.328, 15.226], [6.358, 6.744, 16.077], [3.59, 8.072, 12.41], [9.285, 3.249, 9.684], [10.067, 1.793, 15.301], [6.922, 9.435, 15.789], [9.906, 0.245, 13.85]]}, "structure_after_r2SCAN": {"cell_angstrom": [10.5, 10.5, 28.0], "elements": "O O O O O Si Si O O O O O O O Si O O Si O O O Si Si Si Si O O Si O O O Si O Si O O O O O O O Si O O O Si O Si O O Si Si O O Si O Si O O Si Si O O O Si O Si O O Si O Si Hf Hf Hf Hf Hf O O O O Hf O O Hf O Hf Hf Hf O O O O Hf O Hf O O O O O O O O O O O O O O O Hf Hf O Hf O Hf O O O Hf O Hf O O O O Hf O Hf O Hf Hf Hf O O O O O O O O O Hf Tb Na O Na Na Na Na O O Na O Tb O O", "tags": "11101111001111100001111010001011000001101101100001000001001011000110000121212121212221212211122211122221221121121221221211112211111121221221221111111111111111", "positions_angstrom": [[0.868, 10.293, 14.6], [2.328, 7.948, 10.407], [2.363, 4.536, 9.715], [6.349, 4.383, 5.521], [6.922, 8.977, 9.013], [5.318, 8.628, 15.543], [-0.419, 5.265, 15.784], [4.623, 8.185, 14.15], [3.03, 7.819, 5.874], [0.044, 4.913, 8.252], [10.423, 0.418, 9.67], [5.101, 4.886, 13.855], [7.66, 10.056, 11.319], [5.238, 5.772, 11.323], [0.087, 10.198, 13.176], [4.617, 9.996, 6.042], [5.6, 1.878, 5.528], [1.66, 4.864, 8.308], [2.139, 3.711, 7.276], [5.69, 7.175, 18.59], [7.282, 7.529, 11.209], [4.298, 5.062, 12.457], [2.491, 8.938, 9.214], [7.954, 4.515, 5.786], [6.624, 6.154, 10.593], [3.749, 8.804, 8.223], [10.024, 2.492, 7.207], [2.183, 3.877, 5.655], [6.596, 2.482, 9.853], [4.959, 3.397, 7.601], [1.127, 10.539, 11.972], [9.154, 4.33, 11.102], [3.728, 3.622, 5.225], [8.817, 10.15, 5.922], [9.662, 0.844, 5.19], [1.021, 2.878, 5.06], [1.15, 9.013, 8.22], [3.592, 3.714, 11.862], [6.396, 6.421, 9.02], [2.187, 6.271, 7.713], [8.808, 5.186, 16.907], [2.932, 3.216, 10.461], [5.723, 0.973, 8.0], [9.355, 8.588, 9.759], [2.553, -0.004, 9.772], [6.803, 7.678, 8.073], [1.872, 5.429, 5.246], [10.202, 9.527, 8.704], [5.679, 7.827, 6.904], [1.623, 2.273, 10.732], [5.149, 3.364, 5.973], [10.038, 2.383, 5.58], [9.385, 9.998, 7.423], [8.171, 4.303, 7.401], [5.798, 0.552, 6.418], [3.995, 2.345, 9.659], [9.48, 3.697, 8.149], [8.848, 3.365, 5.04], [8.823, 3.202, 12.21], [4.233, 8.568, 6.709], [7.811, 8.82, 10.367], [7.697, 5.028, 10.889], [7.244, 10.468, 6.039], [8.555, 5.945, 5.269], [9.135, 7.288, 5.988], [10.35, 5.289, 11.319], [5.387, 2.345, 8.814], [8.223, 7.359, 7.347], [0.26, 7.228, 6.166], [1.817, 6.752, 6.202], [8.934, 8.699, 5.187], [1.333, 0.697, 10.525], [0.432, 1.662, 22.342], [4.481, 5.385, 18.588], [3.026, 3.412, 21.257], [9.966, 8.771, 18.588], [8.275, 6.912, 21.234], [0.799, 3.486, 18.97], [1.91, 5.16, 20.961], [6.266, 4.846, 17.739], [7.155, 5.162, 20.949], [-0.436, 1.7, 18.603], [4.397, 3.416, 22.73], [6.839, 10.406, 22.767], [5.691, 1.66, 22.353], [8.181, 8.582, 17.332], [3.027, 6.913, 21.254], [7.462, 3.304, 17.232], [8.273, 10.411, 21.233], [1.584, 3.409, 22.778], [8.611, 3.37, 18.965], [0.776, 5.118, 16.894], [4.117, 8.793, 16.642], [5.692, 5.161, 22.35], [9.642, 3.411, 22.709], [0.436, 5.159, 22.344], [6.149, 1.885, 17.657], [0.399, 8.778, 16.833], [3.138, 6.039, 12.995], [4.437, 1.668, 20.772], [4.437, 8.662, 20.77], [6.84, 6.912, 22.765], [1.582, 6.912, 22.771], [0.49, 10.501, 18.764], [7.156, 8.661, 20.946], [9.684, 1.665, 20.752], [8.463, 10.463, 19.116], [3.552, 3.506, 19.023], [9.684, 8.666, 20.754], [7.79, 3.166, 15.331], [0.606, 2.221, 16.766], [5.693, 8.659, 22.349], [7.28, 6.74, 17.489], [6.84, 3.413, 22.767], [0.436, 8.663, 22.341], [3.236, 6.898, 19.107], [3.025, 10.415, 21.253], [4.396, 10.415, 22.725], [3.575, 5.1, 16.74], [1.581, 10.412, 22.774], [2.081, 3.489, 17.393], [8.428, 6.647, 19.119], [4.412, 1.465, 18.602], [3.205, 10.383, 19.114], [9.643, 6.913, 22.708], [4.396, 6.913, 22.73], [8.683, 1.397, 16.994], [4.22, 8.657, 18.662], [-0.158, 4.139, 14.682], [3.963, 6.296, 14.969], [2.165, 7.085, 15.054], [-0.389, 5.301, 18.748], [8.273, 3.412, 21.234], [0.598, 8.176, 15.051], [1.908, 1.664, 20.959], [9.684, 5.16, 20.756], [3.268, 1.871, 17.075], [1.911, 8.665, 20.96], [4.434, 5.166, 20.771], [0.432, 7.017, 18.917], [9.64, 10.417, 22.707], [7.155, 1.661, 20.956], [-0.345, 8.63, 13.137], [7.263, 10.456, 17.467], [8.266, 1.571, 10.905], [1.854, 10.599, 16.793], [5.647, 10.141, 18.562], [7.308, 4.342, 13.589], [7.746, 9.278, 13.511], [1.142, 4.928, 13.025], [0.336, 7.392, 11.205], [9.771, 6.677, 15.088], [5.936, 7.097, 15.882], [3.492, 8.211, 12.236], [9.276, 3.297, 9.71], [9.646, 2.089, 14.998], [6.436, 9.787, 15.601], [9.328, 0.71, 13.182]]}, "notes_on_the_results": {"known_limit": "Where our DFT code holds a lanthanide's 4f shell in the core, it uses pslibrary's PAW files with an added f projector. That projector was set by agreement with VASP, so a repeat in VASP isn't wholly independent. "}, "run_times": ["melt and quench of 2 cells with the learned potential PET-MAD, 64 runs (158 atoms): 2,491 to 6,196 s each on 4 vCPUs (AMD EPYC, Intel Xeon).", "r²SCAN relaxation in our DFT code, 127 runs (158 atoms): 100 to 1,220 s each on 16 vCPUs (AMD EPYC, Intel Xeon).", "HSE06 single point in our DFT code, 4 runs (158 atoms): 748 to 918 s each on 16 vCPUs (Intel Xeon)."]}